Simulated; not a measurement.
{"material": "amorphous Si₆₇B₃₃ oxide", "nominal_atomic_percent": {"B": 11.64, "O": 64.73, "Si": 23.63}, "how_its_cells_were_made": "The learned potential PET-MAD-S 1.6 cooled 6 melts of about 102 atoms (starting temperature 4200 to 4500 K) at 120 K/ps, with its pressure corrected to DFT's, to 45% of their starting temperature, and then to 300 K in a few ps. VASP, in r²SCAN+rVV10 without spin, then relaxed each glass's atoms and volume at 0 K. Springs kept the hot anions from pairing. So fast a quench leaves more disorder than a real glass has, and the composition may really crystallise or unmix.", "caution": "Some of these results are doubtful; see the notes after them.", "cell": "Number 1 of 6. One cell's values scatter about the glass's.", "atoms_in_the_cell": {"B": 12, "O": 66, "Si": 24}, "structure": {"method": "A learned potential's quench, last relaxed in r²SCAN+rVV10 by our DFT code.", "cubic_cell_side_angstrom": 11.198, "positions_angstrom": {"B": [[6.57, 7.65, 4.65], [8.04, 4.22, 9.31], [11.17, 2.64, 2.58], [4.27, 8.73, 7.55], [2.86, 9.54, 2.43], [2.34, 11.18, 4.01], [7.31, 2.92, 0.03], [3.04, 6.85, 2.79], [9.6, 7.5, 6.7], [0.68, 1.96, 9.72], [5.04, 3.26, 10.01], [5.33, 6.44, 0.22]], "O": [[1.33, 2.53, 2.52], [10.86, 10.68, 0.26], [3.78, 2.82, 10.19], [5.93, 6.22, 7.54], [0.85, 3.1, 8.96], [2.58, 9.88, 3.79], [3.57, 9.3, 8.56], [7.45, 6.81, 4.03], [9.69, 8.54, 5.82], [0.73, 4.5, 6.58], [9.61, 3.69, 5.79], [5.76, 0.72, 1.98], [8.27, 3.33, 10.33], [2.86, 3.13, 7.22], [11.1, 8.29, 1.35], [1.54, 1.66, 10.76], [10.01, 6.26, 6.33], [9.79, 7.37, 10.48], [7.21, 4.66, 5.58], [5.87, 4.75, 3.29], [9.76, 6.18, 1.72], [6.87, 2.05, 3.83], [8.34, 3.97, 8.02], [5.29, 4.12, 8.97], [0.62, 1.85, 6.72], [7.47, 2.17, 6.36], [5.99, 2.82, 10.88], [4.2, 9.71, 2.02], [10.67, 10.76, 6.74], [3.09, 0.64, 8.98], [6.07, 7.37, 0.85], [2.04, 10.71, 6.96], [3.43, 5.68, 3.09], [10.37, 1.75, 3.23], [10.75, 10.38, 2.8], [1.23, 0.39, 4.73], [5.39, 7.07, 5.06], [2.63, 7.95, 2.43], [4.81, 5.35, 0.9], [3.94, 0.42, 0.21], [5.11, 6.52, 10.07], [7.94, 10.21, 6.83], [7.48, 8.44, 9.92], [7.63, 2.55, 1.3], [6.17, 9.97, 0.37], [9.17, 11.03, 4.72], [10.89, 5.23, 4.09], [4.05, 5.09, 6.02], [6.82, 8.96, 4.85], [10.62, 3.74, 1.97], [9.05, 7.63, 7.94], [7.43, 5.42, 9.63], [2.71, 3.33, 4.62], [3.89, 3.25, 2.3], [8.34, 0.34, 2.37], [8.47, 4.56, 3.26], [3.17, 0.96, 3.47], [10.9, 1.05, 9.38], [5.95, 0.17, 5.51], [3.78, 7.55, 7.05], [1.89, 10.04, 1.52], [5.43, 9.31, 7.1], [8.39, 8.46, 1.17], [4.98, 2.6, 5.66], [9.72, 9.79, 9.3], [1.16, 10.03, 9.37]], "Si": [[9.36, 10.13, 6.04], [6.3, 1.73, 5.32], [9.74, 7.56, 0.9], [9.02, 8.32, 9.39], [2.45, 10.45, 8.5], [7.02, 8.6, 0.28], [9.69, 0.28, 3.26], [3.69, 3.53, 5.9], [4.58, 4.69, 2.35], [8.15, 3.63, 6.46], [10.65, 4.94, 5.68], [0.82, 0.33, 6.28], [9.95, 4.97, 2.76], [2.76, 2.5, 3.23], [6.5, 9.97, 6.1], [0.3, 9.85, 1.48], [4.98, 10.79, 1.14], [5.94, 5.61, 9.02], [4.78, 6.45, 6.41], [10.95, 10.68, 9.85], [1.24, 3.17, 7.38], [7.24, 5.19, 4.05], [7.14, 1.42, 2.36], [3.12, 1.38, 10.42]]}}, "density": {"method": "The volume that VASP's r²SCAN+rVV10 gave after the learned potential's quench.", "known_error": "It was 4% from the measured density (root mean square) in 45 oxide glasses and dense films.", "g_per_cm3": 2.2}, "thermal_conductivity": {"method": "Calculated by the harmonic theory of Allen and Feldman, in r²SCAN+rVV10 without spin, by our plane-wave PAW DFT code. That relaxed the cell's atoms again at its volume, to 0.003 eV/Å, and found its force constants by perturbation theory, at 500 eV and Γ. They were interpolated to 4×4×4 wavevectors, with the long-ranged forces of the Born charges. A mode's diffusivity sums its couplings to the others by the heat flux, and we gave that sum's delta function a Gaussian's standard deviation of 1.6 meV, which is four spacings of the lower half of the modes. The modes have Bose–Einstein statistics, and the structure is frozen at every temperature. Anharmonicity, the long free paths of sound waves, any electrons' heat and a film's interfaces are left out.", "known_error": "It usually reads low, and it failed its check on films. For about 55 bulk oxide glasses at room temperature, it gave a median 0.8 of the measured value, and 0.65 to 1.1 for eight in ten. About a quarter of those were measured as diffusivities, which we multiplied by our own heat capacities. For 19 oxide and nitride films the median was 0.8 too, but that range was 0.5 to 1.6, and it predicted the changes between one laboratory's films no better than assuming none. In–Zn and In–Ga–Zn oxides read 0.45 to 0.75, and no oxide of Hf or Zr could be checked. Other temperatures are nearly unchecked, and the cold values can be much lower still, as Si₃N₄'s was at 100 K.", "at_300_k_w_per_m_k": 0.86, "along_x_y_and_z_at_300_k_w_per_m_k": [0.789, 0.925, 0.867], "by_temperature_w_per_m_k": {"100 K": 0.422, "150 K": 0.588, "200 K": 0.707, "250 K": 0.794, "300 K": 0.86, "400 K": 0.953, "500 K": 1.01, "600 K": 1.05}}, "dielectric_response": {"method": "Perturbation theory in r²SCAN+rVV10 by our DFT code, on a shifted 2×2×2 mesh, with the ions' part from the harmonic modes at Γ. One soft mode can dominate that part in a cell.", "known_error": "These weren't themselves checked against measurements. In 356 oxide cells both constants were a median 2% above those of a method in VASP, whose static constant erred by about 25% against measured oxides. That one was 1.6 to 1.8 times too high for five of nine films with much La or Zr, and only 0.4 to 0.6 of the four highest measured constants, those of Nb₂O₅, SrTa₂O₆, LaLuO₃ and a bismuth borate.", "electronic_dielectric_constant": 2.19, "static_dielectric_constant": 3.83, "mean_born_charges_e": {"B": 2.23, "O": -1.59, "Si": 3.26}}, "notes_on_the_results": {"caution": ["In this cell, as last relaxed in r²SCAN+rVV10 by our DFT code, boron has only two neighbours within 2 Å at 1 of 12 sites. The learned potential's fast quench often leaves such atoms, which a real glass needn't have. In r²SCAN+rVV10, cells with them typically have a harmonic mode at 1,800 to 2,100 cm⁻¹, which cells without them lack."]}, "run_times": ["r²SCAN+rVV10 relaxation, perturbation theory with a field and Allen–Feldman sums in our DFT code (102 atoms): 438 s on 16 vCPUs (AMD EPYC)."]}